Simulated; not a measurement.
{"formula": "ZrNb3Zn8", "space_group": "P3m1", "property": "electric field gradients and quadrupole couplings", "method": {"name": "r²SCAN", "program": "dft", "known_error": "In our tests on 74 crystals, none a known magnet or with a U, 83 quadrupole couplings lay typically 10% from the measured ones, but small ones can be far off, and in four salts with nearly degenerate d orbitals Fe's Mössbauer splittings were mostly 1.6 to 3 times too large."}, "notes": ["The gradients are for atoms at rest. Vzz is the tensor's principal value of largest size. A coupling is the size of eQVzz/h, for the isotope's tabulated quadrupole moment Q (Stone, IAEA, INDC(NDS)-0833, 2021). A site's number counts its element's sites in the structure's order.", "At Zr, Zn1, Zn2, Zn3 and Zn4, a coarser mesh of k-points may change the gradient by up to a quarter, or by 0.04 × 10²¹ V/m² where it is small.", "The gradients are those of the magnetic state, whose order, uneven filling of the orbitals or slight distortion can give a site a gradient or an asymmetry that the structure's symmetry forbids. Where it makes a site's atoms differ, the largest is given. An NQR line leaves out the hyperfine field of that order, which would split it.", "The remaining notes are on the crystal's structure and ground state.", "r²SCAN can give a metal moments that are too large, or that the real one lacks, and can choose the wrong order."], "structure": {"cell": {"a": 5.077, "c": 8.173}, "sites": [["Zr", "1a", 0, 0, 0], ["Nb", "1a", 0, 0, 0.3679], ["Nb", "1b", "1/3", "2/3", 0.5013], ["Nb", "1b", "1/3", "2/3", 0.8591], ["Zn", "1c", "2/3", "1/3", 0.4322], ["Zn", "1c", "2/3", "1/3", 0.9309], ["Zn", "3d", 0.4942, 0.5058, 0.1874], ["Zn", "3d", 0.8386, 0.1614, 0.6778]], "relaxed_in": "r²SCAN", "starting_structure": "a calculated one from the Alexandria database"}, "values": {"sites": {"Zr": {"Vzz_1e21_V_per_m2": -1.63, "asymmetry": 0.0, "isotope": "91Zr", "quadrupole_coupling_size_MHz": 6.93, "highest_NQR_line_MHz": 2.08}, "Nb1": {"Vzz_1e21_V_per_m2": 1.53, "asymmetry": 0.0, "Vzz_axis": "along c (towards a neighbouring Zr)", "isotope": "93Nb", "quadrupole_coupling_size_MHz": 11.8, "highest_NQR_line_MHz": 1.97}, "Nb2": {"Vzz_1e21_V_per_m2": -1.34, "asymmetry": 0.0, "Vzz_axis": "along c (towards a neighbouring Nb)", "isotope": "93Nb", "quadrupole_coupling_size_MHz": 10.3, "highest_NQR_line_MHz": 1.72}, "Nb3": {"Vzz_1e21_V_per_m2": -3.78, "asymmetry": 0.0, "Vzz_axis": "along c (towards a neighbouring Nb)", "isotope": "93Nb", "quadrupole_coupling_size_MHz": 29.2, "highest_NQR_line_MHz": 4.87}, "Zn1": {"Vzz_1e21_V_per_m2": 3.98, "asymmetry": 0.0, "isotope": "67Zn", "quadrupole_coupling_size_MHz": 11.7, "highest_NQR_line_MHz": 3.52}, "Zn2": {"Vzz_1e21_V_per_m2": 3.95, "asymmetry": 0.0, "isotope": "67Zn", "quadrupole_coupling_size_MHz": 11.6, "highest_NQR_line_MHz": 3.49}, "Zn3": {"Vzz_1e21_V_per_m2": 4.4, "asymmetry": 0.35, "isotope": "67Zn", "quadrupole_coupling_size_MHz": 13.0, "highest_NQR_line_MHz": 3.8}, "Zn4": {"Vzz_1e21_V_per_m2": 4.5, "asymmetry": 0.26, "isotope": "67Zn", "quadrupole_coupling_size_MHz": 13.3, "highest_NQR_line_MHz": 3.93}}}, "ground_state": {"method": "r²SCAN", "program": "dft", "energy_above_hull_meV_per_atom": 24, "magnetic_order": "antiferromagnetic"}, "notes_on_the_results": {"notes": ["By Löwdin's projections, Nb1's d orbitals hold 4.84 electrons, and dxy + dx²−y² − (dxz + dyz)/2 − dz² is 0.00, with z along the axis of Vzz; Nb2's d orbitals hold 4.82 electrons, and dxy + dx²−y² − (dxz + dyz)/2 − dz² is −0.04, with z along the axis of Vzz; Nb3's d orbitals hold 4.79 electrons, and dxy + dx²−y² − (dxz + dyz)/2 − dz² is −0.08, with z along the axis of Vzz. These counts move charge from anions to cations, so they compare only between sites with like neighbours, and to about 0.03 electron. A positive imbalance makes Vzz more positive, but uneven p orbitals, which aren't counted, often outweigh it."]}, "run_times": {"this_property": ["r²SCAN single point with electric field gradients, 2 runs (24 atoms, spin-polarised): 2.3 min (300 k-points) and 4.3 min (676 k-points) on 16 vCPUs (AMD EPYC).", "r²SCAN single point (24 atoms, 288 k-points, spin-polarised): 3.2 min on 16 vCPUs (AMD EPYC).", "Together these used 2.6 vCPU-hours."]}}